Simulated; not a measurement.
{"formula": "KMgP3O9", "space_group": "P-6c2", "property": "point defect", "of": {"defect": "F on O's site", "site": ["O", "12l", 0.0741, 0.4115, 0.12]}, "method": {"name": "r²SCAN supercell at one k-point, searched from several starting structures in PBEsol, corrected for its size, and set against HSE06's band edges", "program": "VASP 6.6.1, with our DFT code for the band edges and the permittivity, and pydefect 0.10.1 for the correction"}, "notes": ["Charges from +1 to −1 were calculated, in a supercell of 84 atoms whose images lie 9.8 Å apart. There, at one mean-value k-point, away from Γ, VASP relaxed eleven defect structures with PBEsol, and then, with r²SCAN, the best at each charge that the defect held. A relaxation stops, often at its first step in the second functional, once it is predicted to gain under 4 meV more in the first or 8 meV in the second, and that gain is counted. One that runs out of steps may have up to 50 meV left. The size correction (after Kumagai and Oba) uses a static permittivity of 4.9 to 5.3 by axis. Of two sites it is on the one that is lowest at a charge of +1, by 1.48 eV in PBEsol. Its other charges were started only there, and on another site its levels may differ.", "The remaining notes are on the crystal's structure and ground state.", "A real form can lie above another if it is made at high pressure or temperature. DFT can also misrank two forms, as r²SCAN puts rutile above anatase, and hcp Co above bcc.", "The gap in r²SCAN is typically 20 to 30% too narrow, by our tests."], "caution": "Some of these results are doubtful; see the notes after them.", "values": {"host_band_gap_eV": 7.01, "stable_charges": [1, -1], "transition_levels": [{"charges": "+1/-1", "above_valence_band_eV": 4.26, "below_conduction_band_eV": 2.75}], "formation_energy_with_fermi_level_at_valence_band_top_eV": {"+1": -2.21, "0": 2.28, "-1": 6.32}, "formation_energy_with_fermi_level_in_mid_gap_eV": 1.29, "growth_for_these_energies": {"favours_the_defect": "most", "chemical_potentials_from_elements_at_0_K_eV": {"F": -3.54, "O": -3.15}, "in_equilibrium_with": ["elemental P", "solid MgP₂O₆", "solid MgF₂ from the Materials Project", "solid KPF₆ from the Materials Project"]}, "capture_of_a_carrier": {"charge_before": -1, "captures": "hole", "zero_phonon_line_eV": 4.04, "relaxation_energy_eV": 1.99, "mean_phonon_energy_meV": 62, "huang_rhys_factor": 32.0, "classical_barrier_to_nonradiative_capture_eV": 0.52, "emission_peak_if_radiative_eV": 2.04, "emission_width_at_300_K_eV": 0.91}}, "structure": {"cell": {"a": 6.623, "c": 9.822}, "sites": [["K", "2a", 0, 0, 0], ["Mg", "2c", "1/3", "2/3", 0], ["P", "6k", 0.4416, 0.049, 0.25], ["O", "6k", 0.4275, 0.2839, 0.25], ["O", "12l", 0.0741, 0.4115, 0.12]], "relaxed_in": "r²SCAN", "starting_structure": "a measured one from the Crystallography Open Database"}, "ground_state": {"method": "r²SCAN", "program": "our DFT code", "energy_above_hull_meV_per_atom": 6, "magnetic_order": "none"}, "notes_on_the_results": {"notes": ["Aligned by the mean electrostatic potential, HSE06's valence-band top lies 0.86 eV below r²SCAN's, and its conduction-band bottom 0.36 eV above r²SCAN's, whose gap is 5.80 eV with the supercell's settings. Unless it is said below, a deep level stays put while those edges move, so its depth changes by that edge's shift.", "The level (+1/−1) takes more than one electron at once (negative U), and there the charge 0 lies 0.23 eV higher.", "At a charge of +1, it has 1 P at 1.56 Å, where O had 1 P at 1.49 Å and 1 Mg at 2.07 Å (of which 1 Mg is now 2.40 Å away). At a charge of −1, it has 1 Mg at 1.93 Å, 1 P at 2.26 Å and 1 K at 2.45 Å, where O had 1 P at 1.49 Å and 1 Mg at 2.07 Å, and lies 0.8 Å off the site, and one O atom has moved 0.8 Å away from the defect's site.", "At a charge of −1 the defect can capture a hole from the valence-band top, which frees 4.04 eV. The atoms then move, by 4.2 amu^½ Å in mass-weighted distance, and give 1.99 eV to phonons, so the emission peaks at 2.04 eV. Of that relaxation, 0.42 eV is the correction for the cell's size, mostly for the ions' polarisation beyond it. The motion and its forces are only those within the cell. By the forces that set off that motion, the phonons' mean energy is 62 meV, and so the Huang–Rhys factor is 32. That makes the band 0.83 eV wide at half its height in the cold, and 0.91 eV at 300 K. The two states' parabolas cross 0.52 eV up, which is the classical barrier to capture without light. Any error in HSE06's gap passes into these energies. This capture is at the level (0/−1), 4.04 eV above the valence-band top and 2.98 eV below the conduction-band bottom. That isn't among the levels above, since the state at a charge of 0 misses being stable by 0.23 eV where it comes nearest. In that state, with one unpaired electron and 82% of the atoms' spin on one P, one O and one F, it has 1 P at 1.83 Å, 1 Mg at 2.10 Å and 1 K at 2.62 Å, where O had 1 P at 1.49 Å, 1 Mg at 2.07 Å and 1 K at 2.78 Å, and lies 0.4 Å off the site. Stiff modes rule the phonons' mean energy, so the Huang–Rhys factor is a lower bound. The hole is taken from its band's edge, though by this method it first traps itself in this crystal, by 0.82 eV, which would lower the zero-phonon line by as much. In our tests in GaN, this method's emission peaks were 0.15 to 0.9 eV too low.", "F₂ and O₂ are taken as no richer than at 1000 K and 1 bar, and all else is at 0 K. With the Fermi level less than 2.21 eV above the valence-band top, or less than 0.70 eV below the conduction-band bottom, its energy is below zero, so it would form until it had pushed the Fermi level back.", "Only the nearest neighbours are listed, so longer bonds may be left out. HSE06 often makes so wide a gap too narrow, by a few tenths of an eV or, in the widest, by over 2 eV, so levels may lie further from one edge or both than is given, and one just inside the true gap may be missed. The edges' error also passes into the formation energies of charged states, and of those with a shallow or localised carrier.", "The remaining notes are on the crystal's structure and ground state.", "The crystal lies 6 meV per atom above another structure of this formula, one from our own calculations in space group R3."], "on_the_method": {"known_error": "Twenty donors' levels were 0.15 eV from measured ones on average, but the seven deeper than 0.1 eV were 0.4 off and the worst 1.4; formation energies were 0.5 eV off for Schottky and Frenkel pairs, nearly all in halides, and a like calculation of neutral oxygen vacancies was 0.8 eV off."}}, "run_times": {"this_property": ["Our DFT code, r²SCAN single point (28 atoms, 48 k-points): 18 s on 4 vCPUs (AMD EPYC).", "Our DFT code, HSE06 single point with band energies (28 atoms, 18 k-points, bands at 1 k-point): 48 s on 16 vCPUs (AMD EPYC).", "Our DFT code, r²SCAN single point with band energies (28 atoms, 75 k-points, bands at 4 k-points): 18 s on 4 vCPUs (AMD EPYC).", "Our DFT code, r²SCAN DFPT Γ-point phonons, permittivity and Born charges with their ground state (28 atoms, 48 k-points, further k-points of its own for the field's response): 70 s on 16 vCPUs (AMD EPYC).", "pydefect, finite-size charge corrections, 11 runs: 2 to 3 s each on 4 vCPUs, summing to 26 s.", "Its runs, timed or not, include those on the perfect crystal, and any on an element, but not those behind its hull of competing phases."]}}